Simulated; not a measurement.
{"formula": "BiSc2RuO8", "space_group": "Cmmm", "property": "a calculation that gave no result", "of": {"calculation": "magnetocrystalline anisotropy", "settings": {"functional": "r2SCAN", "self-consistent": false}}, "method": {"name": "magnetocrystalline anisotropy, for the crystal as relaxed in r²SCAN", "program": "dft"}, "notes": ["The remaining notes are on the crystal's structure and ground state.", "The magnetic orders were compared without spin–orbit coupling, which is strong on Ru, and can change which is lowest.", "r²SCAN can choose the wrong magnetic order, or give one to a crystal that really has none."], "caution": "The crystal's structure or ground state is in some doubt; see the notes after the results.", "structure": {"cell": {"a": 6.676, "b": 6.806, "c": 6.426}, "sites": [["Bi", "2a", 0, 0, 0], ["Sc", "4l", 0, 0.5, 0.2516], ["Ru", "2d", 0, 0, 0.5], ["O", "4g", 0.3123, 0, 0], ["O", "4h", 0.2811, 0, 0.5], ["O", "8n", 0, 0.1908, 0.2702]], "relaxed_in": "r²SCAN", "starting_structure": "a calculated one from the Alexandria database"}, "ground_state": {"method": "r²SCAN", "program": "dft", "energy_above_hull_meV_per_atom": 37, "magnetic_order": "antiferromagnetic"}, "notes_on_the_results": {"notes": ["The anisotropy is not settled, since the spins' response to spin–orbit coupling could not be solved in second variation. Self-consistent runs, which don't need that response, weren't made.", "The remaining notes are on the crystal's structure and ground state.", "Without a U, the gap in r²SCAN of a compound with moments on an open d shell can be several times too narrow."]}, "run_times": {"this_calculation": ["r²SCAN single point with force-theorem magnetic anisotropy, stopped by an error (24 atoms, 4×4×4 k-mesh, spin-polarised): 43 s on 16 vCPUs (AMD EPYC).", "r²SCAN single point (24 atoms, 4×4×4 k-mesh, spin-polarised): 30 s on 16 vCPUs (AMD EPYC).", "pymatgen, Ewald sums of magnetic dipoles: 1 s on 4 vCPUs (AMD EPYC).", "Together these used 20 vCPU-minutes."]}}